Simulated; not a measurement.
{"formula": "Ga2TeSe4", "space_group": "I4/m", "property": "point defect", "of": {"defect": "N on Se's site"}, "method": {"name": "r²SCAN+rVV10 supercell at one k-point, searched from several starting structures in PBEsol, corrected for its size, and set against HSE06's band edges", "program": "VASP 6.6.1, with our DFT code for the band edges and the permittivity, and pydefect 0.10.1 for the correction", "known_error": "Twenty-four acceptors' levels were 0.26 eV from measured ones on average, and mostly too deep, and localised holes were up to 0.8 eV too deep; formation energies were 0.5 eV off for Schottky and Frenkel pairs, nearly all in halides, and a like calculation of neutral oxygen vacancies was 0.8 eV off."}, "notes": ["Charges from +3 to −1 were calculated, in a supercell of 56 atoms whose images lie 12.4 Å apart. There, at one mean-value k-point, away from Γ, VASP relaxed 16 defect structures with PBEsol, and then, with r²SCAN+rVV10, the best at each charge that the defect held. A relaxation stops, often at its first step in the second functional, once it is predicted to gain under 4 meV more in the first or 8 meV in the second, and that gain is counted. One that runs out of steps may have up to 50 meV left. The size correction (after Kumagai and Oba) uses a static permittivity of 10 to 23 by axis.", "N₂ is taken as no richer than at 1000 K and 1 bar, and all else is at 0 K.", "Only the nearest neighbours are listed, so longer bonds may be left out.", "The remaining notes are on the crystal's structure and ground state.", "The gap in r²SCAN+rVV10 is typically 20 to 30% too narrow, by our tests."], "caution": "Some of these results are doubtful; see the notes after them.", "structure": {"cell": {"a": 7.509, "c": 6.402}, "sites": [["Ga", "4d", 0, 0.5, 0.25], ["Te", "2a", 0, 0, 0], ["Se", "8h", 0.1769, 0.3329, 0]], "relaxed_in": "r²SCAN+rVV10", "starting_structure": "a calculated one, made by putting other elements into a structure from the Materials Project or the Crystallography Open Database and relaxing it with the learned potential PET-OMat"}, "values": {"host_band_gap_eV": 2.2, "stable_charges": [0, -1], "further_charges_may_be_stable": true, "transition_levels": [{"charges": "0/-1", "above_valence_band_eV": 0.48, "below_conduction_band_eV": 1.72, "kind": "hole localised at the defect"}], "formation_energy_with_fermi_level_at_valence_band_top_eV": {"+3": 4.14, "+1": 3.23, "0": 3.18, "-1": 3.67}, "formation_energy_with_fermi_level_in_mid_gap_eV": 2.57, "growth_for_these_energies": {"favours_the_defect": "most", "chemical_potentials_from_elements_at_0_K_eV": {"N": -1.03, "Se": -0.09}, "in_equilibrium_with": ["N₂ gas at 1000 K and 1 bar", "elemental Te", "solid Ga₂Se₃ from the Materials Project"]}, "unpaired_electrons": {"0": 1, "-1": 0}}, "ground_state": {"method": "r²SCAN+rVV10", "program": "our DFT code", "energy_above_hull_meV_per_atom": 0, "magnetic_order": "none"}, "notes_on_the_results": {"notes": ["Aligned by the mean electrostatic potential, HSE06's valence-band top lies 0.29 eV below r²SCAN+rVV10's, and its conduction-band bottom 0.19 eV above r²SCAN+rVV10's, whose gap is 1.72 eV with the supercell's settings. These values leave out spin–orbit coupling, which hardly changes the ground state's gap. Unless it is said below, a deep level stays put while those edges move, so its depth changes by that edge's shift.", "At the level (0/−1) the hole is localised on a single Te (one with 1 N and 2 Se neighbours). Its energy is taken from the orbital that it empties, in the distorted cell with that orbital filled, since r²SCAN would spread it out, and moves with the valence-band top from r²SCAN to HSE06. In our tests holes that spread this far over their neighbours came out 0.2 to 0.3 eV too deep in a cell of the usual size. It isn't known whether the defect can turn positive, since no starting structure put a second hole into the first one's distortion.", "At a charge of −1, it has 2 Ga at 1.92 Å and 1 Te at 2.05 Å, where Se had 2 Ga at 2.43 Å and 1 Te at 2.83 Å, and lies 0.7 Å off the site. At a charge of 0 the defect has the localised hole. 52% of its orbital is on one Te. The Te's bond to N, of 2.05 Å, shortens by 0.06 Å, and its 2 bonds to Se, of 2.81 to 2.96 Å, change by between −0.01 and +0.01 Å. The Te moves 0.28 Å out of the plane of those three.", "At a charge of +1 it or the atoms near it can rearrange, but the best such structure that was found misses being stable by 0.04 eV where it comes nearest: it has 2 Ga at 1.98 Å and 1 Te at 1.98 Å, where Se had 2 Ga at 2.43 Å and 1 Te at 2.83 Å, and lies 0.7 Å off the site, and one Te atom has moved 1.0 Å off its site.", "The following capture's numbers are only for information, and aren't settled, since the carrier is loosely trapped, and in GaN such a one's emission came out 0.8 eV too low. At a charge of 0 the defect can capture an electron from the conduction-band bottom, which frees 1.72 eV. The atoms then move, by 3.6 amu^½ Å in mass-weighted distance, and give 0.33 eV to phonons, so the emission peaks at 1.39 eV. Of that relaxation, 0.08 eV is the correction for the cell's size, mostly for the ions' polarisation beyond it. The motion and its forces are only those within the cell. By the forces that set off that motion, the phonons' mean energy is 32 meV, and so the Huang–Rhys factor is 10. That makes the band 0.24 eV wide at half its height in the cold, and 0.33 eV at 300 K. The two states' parabolas cross 1.5 eV up, which is the classical barrier to capture without light. Any error in HSE06's gap passes into these energies.", "These numbers aren't settled, and are only for information. With the Fermi level at the valence-band top, the formation energy came out at 3.93 eV at a charge of +2."]}, "run_times": {"this_property": ["Our DFT code, r²SCAN single point, 2 runs (7 atoms): 6 s (45 k-points) and 11 s (6×6×6 k-mesh) on 4 vCPUs (AMD EPYC).", "Our DFT code, r²SCAN single point with band energies, 3 runs (7 atoms, 45 k-points): from 6 s to 9 s (both of those: bands at 45 k-points) on 4 vCPUs (AMD EPYC), summing to 24 s.", "Our DFT code, HSE06 single point with band energies (7 atoms, 45 k-points, bands at 8 k-points): 3.1 min on 16 vCPUs (Intel Xeon).", "Our DFT code, r²SCAN single point with band energies (7 atoms, 108 k-points, bands at 4 k-points): 7 s on 4 vCPUs (Intel Xeon).", "Our DFT code, r²SCAN DFPT Γ-point phonons, permittivity and Born charges with their ground state (7 atoms, 96 k-points, further k-points of its own for the field's response): 39 s on 16 vCPUs (Intel Xeon).", "pydefect, finite-size charge corrections, 46 runs: 2 to 5 s each on 4 vCPUs (AMD EPYC), summing to 2.2 min.", "Its runs, timed or not, include those on the perfect crystal, and any on an element, but not those behind its hull of competing phases."]}}